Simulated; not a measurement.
{"formula": "CoPd6Au", "space_group": "P4/mmm", "property": "plasma frequency and Fermi velocity", "method": {"name": "r²SCAN", "program": "The DFT code and BoltzTraP2 26.3.1", "known_error": "In our tests on 28 metals, its plasma frequencies missed the measured ones by 13% in the median and were mostly too high, most of all in the magnets Fe and FeSn, at 1.7 and 2.6 times the measured."}, "notes": ["BoltzTraP2 interpolated the bands from 7140 irreducible k-points. The sums over the Fermi surface are at 300 K, without spin–orbit coupling. The plasma frequency is Drude's, unscreened. All electrons are taken to have one mean free path λ, which isn't calculated. Correlations that make electrons heavier are left out.", "These are the figures of the magnetic order that is given, and can change much with that order.", "The remaining notes are on the crystal's structure and ground state.", "r²SCAN puts the magnetic metals Cr, Fe and Co too low in energy beside many of their compounds, so one that has been made can seem unstable, most of all where that element is among its competing phases.", "r²SCAN can give a metal moments that are too large, or that the real one lacks, and can choose the wrong order."], "caution": "The crystal's structure or ground state is in some doubt; see the notes after the results.", "values": {"plasma_frequency_eV": 5.52, "rms_fermi_velocity_1e5_m_per_s": 4.05, "resistivity_times_mean_free_path_1e-16_ohm_m2": 8.8, "lowest_plasma_frequency_eV": 5.15, "highest_plasma_frequency_eV": 5.69, "resistivity_times_mean_free_path_along_best_axis_1e-16_ohm_m2": 8.13, "resistivity_times_mean_free_path_along_worst_axis_1e-16_ohm_m2": 10.5, "spin_polarisation_of_current_percent": 29}, "structure": {"cell": {"a": 3.899, "c": 7.853}, "sites": [["Co", "1a", 0, 0, 0], ["Pd", "1c", 0.5, 0.5, 0], ["Pd", "1d", 0.5, 0.5, 0.5], ["Pd", "4i", 0, 0.5, 0.2386], ["Au", "1b", 0, 0, 0.5]], "relaxed_in": "r²SCAN", "starting_structure": "a calculated one from the Alexandria database"}, "ground_state": {"method": "r²SCAN", "program": "dft", "energy_above_hull_meV_per_atom": 15, "magnetic_order": "ferromagnetic", "kind_of_order_is_decided_in_this_method": false}, "notes_on_the_results": {"notes": ["The plasma frequency is 5.69 eV in the ab plane and 5.15 along c, with a root mean square of 5.52.", "The resistivity times λ is 8.13 × 10⁻¹⁶ Ω m² in the ab plane and 10.5 along c, with a harmonic mean of 8.80.", "The mean plasma frequency is 4.43 eV for the majority spin and 3.29 eV for the minority spin, which add in squares. In these sums the two spins have 0.24 and 0.82 states per eV and atom, with root-mean-square velocities of 6.82 and 2.75 × 10⁵ m/s. With one relaxation time, the current's spin polarisation is 29%, in favour of the majority spin.", "The remaining notes are on the crystal's structure and ground state.", "The magnetic order is undecided, since the lowest states are too close to rank with confidence."]}, "run_times": {"this_property": ["r²SCAN single point with band energies, 33 runs (8 atoms, 784 k-points, spin-polarised): from 16 s (bands at 72 k-points) to 34 s (bands at 320 k-points) on 16 vCPUs (AMD EPYC), summing to 14 min.", "BoltzTraP2, band interpolation and Boltzmann transport, 5 runs (8 atoms): from 22 s (16 bands, 72 irreducible k-points) to 77 s (18 bands, 2,736 irreducible k-points) on 4 vCPUs (Intel Xeon), summing to 3.1 min.", "BoltzTraP2, band interpolation and Boltzmann transport (8 atoms, 18 bands, 7,140 irreducible k-points): 4.8 min on 32 vCPUs (AMD EPYC).", "Together these used 6.4 vCPU-hours."]}}